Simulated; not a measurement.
{"formula": "Zr2Ru3Sb2", "space_group": "R3m", "property": "Seebeck coefficient against doping and temperature", "of": {"carriers": "electrons"}, "method": {"name": "Boltzmann equation at a constant relaxation time, on HSE06's bands with spin–orbit coupling, as our own script fitted them to its levels and r²SCAN's", "program": "The DFT code and BoltzTraP2 26.3.1", "known_error": "In our tests on 16 doped crystals with gaps under 1 eV in r²SCAN, it missed 66 measured coefficients by 20 μV/K in the median, and nine in ten by under 70."}, "notes": ["BoltzTraP2 interpolated the bands from 174 k-points that symmetry leaves distinct, and misses further points near the edges by about 3 meV.", "In an intermetallic compound of a transition metal, HSE06 can make the gap far too wide.", "Each mass is that of one parabolic band with as many electrons and the same conductivity or Seebeck coefficient. Those are of the electrons alone, and count the undoped crystal's own among them.", "The values without an axis are for grains of all orientations side by side.", "While one sign of carrier conducts, the coefficient depends on how the relaxation time changes with energy, and not on its length. The second set of values has scattering in proportion to the density of states, which in doped crystals missed measurements by more, nearly always falling short, and sometimes had the wrong sign.", "Doping only moves the Fermi level in the static crystal's bands, which is crude at 10²¹ per cm³. Phonon drag and polarons are left out, and whether the crystal can be so doped or so heated isn't calculated."], "caution": "Some of these results are doubtful; see the notes after them.", "structure": {"cell": {"a": 4.504, "c": 21.958}, "sites": [["Zr", "3a", 0, 0, 0], ["Zr", "3a", 0, 0, 0.4922], ["Ru", "3a", 0, 0, 0.1245], ["Ru", "3a", 0, 0, 0.6185], ["Ru", "3a", 0, 0, 0.8729], ["Sb", "3a", 0, 0, 0.2511], ["Sb", "3a", 0, 0, 0.7433]], "relaxed_in": "r²SCAN", "starting_structure": "a calculated one from the Open Quantum Materials Database"}, "values": {"net_doping_per_cm3": [1e+18, 1e+19, 1e+20, 1e+21], "seebeck_coefficient_microvolt_per_K": {"300 K": [-792, -593, -396, -205], "600 K": [-855, -657, -459, -261], "900 K": [-20, -663, -487, -288]}, "seebeck_coefficient_with_scattering_by_density_of_states_microvolt_per_K": {"300 K": [-712, -514, -320, -149], "600 K": [-811, -632, -435, -244], "900 K": [675, -162, -489, -302]}, "seebeck_coefficient_by_axis_microvolt_per_K": {"a": {"300 K": [-793, -595, -397, -205], "600 K": [-853, -655, -456, -258], "900 K": [61, -654, -482, -284]}, "c": {"300 K": [-789, -591, -394, -204], "600 K": [-859, -661, -462, -265], "900 K": [-172, -675, -492, -294]}}, "conductivity_over_relaxation_time_1e18_per_ohm_m_s": {"300 K": [0.011, 0.11, 1.1, 10], "600 K": [0.008, 0.08, 0.8, 7.7], "900 K": [0.015, 0.065, 0.64, 6.2]}, "conductivity_over_relaxation_time_by_axis_1e18_per_ohm_m_s": {"a": {"300 K": [0.01, 0.1, 1.0, 9.5], "600 K": [0.0072, 0.072, 0.72, 6.9], "900 K": [0.015, 0.058, 0.57, 5.5]}, "c": {"300 K": [0.014, 0.14, 1.3, 12], "600 K": [0.0096, 0.096, 0.96, 9.2], "900 K": [0.016, 0.08, 0.79, 7.7]}}, "undoped_seebeck_coefficient_microvolt_per_K": {"900 K": 534}, "undoped_seebeck_coefficient_with_scattering_by_density_of_states_microvolt_per_K": {"900 K": 620}, "undoped_seebeck_coefficient_by_axis_microvolt_per_K": {"a": {"900 K": 563}, "c": {"900 K": 464}}, "undoped_conductivity_over_relaxation_time_1e18_per_ohm_m_s": {"900 K": 0.025}, "undoped_conductivity_over_relaxation_time_by_axis_1e18_per_ohm_m_s": {"a": {"900 K": 0.026}, "c": {"900 K": 0.022}}, "undoped_carriers_of_each_sign_per_cm3": {"900 K": 3.9e+17}, "fermi_level_above_the_conduction_band_bottom_eV": {"300 K": [-0.17, -0.11, -0.05, 0.01], "600 K": [-0.41, -0.29, -0.17, -0.05], "900 K": [-0.65, -0.48, -0.3, -0.12]}, "conductivity_mass_in_electron_masses": {"300 K": [2.5, 2.5, 2.5, 2.7], "600 K": [3.5, 3.5, 3.5, 3.7], "900 K": [4.4, 4.4, 4.4, 4.5]}, "seebeck_mass_in_electron_masses": {"300 K": [10, 10, 10, 10], "600 K": [8.3, 8.3, 8.2, 8.0], "900 K": [6.8, 6.8, 6.8, 6.6]}, "highest_power_factor_over_relaxation_time_1e10_W_per_m_K2_s": {"300 K": 44, "600 K": 52, "900 K": 52}, "doping_at_that_power_factor_per_cm3": {"300 K": 1e+21, "600 K": 1e+21, "900 K": 1e+21}, "seebeck_coefficient_at_that_power_factor_microvolt_per_K": {"300 K": -205, "600 K": -261, "900 K": -288}, "gap_of_these_bands_eV": 1.15}, "ground_state": {"method": "r²SCAN", "program": "dft", "energy_above_hull_meV_per_atom": 0, "magnetic_order": "none"}, "notes_on_the_results": {"notes": ["The bands are r²SCAN's, corrected by a fit to HSE06's own levels at 42 k-points. Near the edges the fit misses a point that is left out of it by about 7 meV, on average.", "The bands have a gap of 1.15 eV, against a gap of 0.73 eV in r²SCAN with spin–orbit coupling.", "Within 0.3 eV of their bottom, the conduction bands have minima at a point near k = (0.21, 0.4, 1) (6 valleys, in one spin–orbit branch), at a point near k = (0.3, 0, 1.08) (6 valleys, 0.01 eV higher), at a point near k = (0.2, 0.4, 1.02) (6 valleys, in one spin–orbit branch, 0.02 eV higher), at a point near k = (0.28, 0.15, 1.29) (6 valleys, in one spin–orbit branch, 0.10 eV higher) and further off at other points. Here k is in the reciprocal axes of the conventional cell. Valleys with a barrier of under 15 meV between them count as one. Where the coupling parts the spins, a valley that is named for a point may lie beside it.", "The undoped crystal's own electrons and holes change the coefficient by 10 μV/K or more up to 10¹⁹ per cm³ at 900 K, and the second set's often at heavier doping and lower temperature too. Those values hang on the gap, and on giving electrons and holes the same relaxation time.", "The undoped values hang on the gap, and the coefficient above all on the assumption that electrons and holes have the same relaxation time. At 300 and 600 K the gap is too wide for the sums to give them.", "The highest power factor is sought among the dopings of 10¹⁷ to 10²¹ per cm³ that give the coefficient the carriers' own sign, and leave the Fermi level within 0.5 eV of the gap. At 300, 600 and 900 K it is still rising at one of those limits.", "The remaining notes are on the crystal's structure and ground state.", "Without spin–orbit coupling, a narrow gap in r²SCAN of a compound of Sb, Te, Hg or Tl can be too wide as well as too narrow."]}, "run_times": {"this_property": ["r²SCAN+SOC single point with band energies, 5 runs (7 atoms, 196 k-points): from 13 s (bands at 34 k-points) to 20 s (bands at 72 k-points) on 16 vCPUs (AMD EPYC), summing to 79 s.", "r²SCAN+SOC single point with band energies (7 atoms, 196 k-points, bands at 8 k-points): 23 s on 4 vCPUs (AMD EPYC).", "Gaussian-process model of a hybrid's correction to the bands, 3 runs: 2 s each on 4 vCPUs (AMD EPYC), summing to 6 s.", "HSE06+SOC single point with band energies, 2 runs (7 atoms, 32 k-points, light settings): 2.0 min (bands at 15 k-points) and 4.3 min (bands at 19 k-points) on 16 vCPUs.", "BoltzTraP2, band interpolation and Boltzmann transport (7 atoms, 16 bands, 174 irreducible k-points): 8 s on 4 vCPUs (AMD EPYC).", "BoltzTraP2, band interpolation and search for valleys (7 atoms, 16 bands, 174 irreducible k-points): 5 s on 4 vCPUs (AMD EPYC).", "Together these used 2.1 vCPU-hours."]}}